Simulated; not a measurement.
{"formula": "CuAuSe3", "space_group": "Pnma", "property": "relaxed structure and formation energy", "method": {"name": "r²SCAN", "program": "dft", "known_error": "On compounds other than oxides and halides in our tests, it missed measured formation enthalpies by 0.06 eV per atom and volumes by 1.6% on average. Its competing phases and elements may have used any of our builds. Put on one zero, their energies agreed within 0.13 meV per atom in nine of ten, but about one magnetic run in fifty ended in another state."}, "notes": ["A learned potential took the relaxation's first steps, and DFT finished it. No distortion of lower symmetry was looked for, except any that an order of spins or orbitals brings, so the crystal may be unstable against one.", "The values with spin–orbit coupling rest on a further run, with no atom moved. All the others leave it out.", "The hull is built from a list of measured and predicted phases of these elements, in the same method. Most of those were relaxed by a learned potential and then loosely by DFT, which in a few left the potential's cell as it was.", "In our tests the cohesive energies of 22 transition metals missed by 0.4 eV per atom on average, and a compound carries its elements' errors in proportion.", "The states at the Fermi level are averaged over about 0.1 eV.", "A label such as Se1 counts that element's sites, in the structure's order.", "The formation energy is relative to fcc Cu, fcc Au and trigonal Se.", "Our list of phases has no other structure of this formula, so none was compared."], "values": {"formation_energy_eV_per_atom": -0.081, "energy_above_hull_meV_per_atom": 56, "cohesive_energy_eV_per_atom": 3.06, "band_gap_eV": 0.0, "states_at_fermi_level_per_eV_per_atom": 0.33, "unenhanced_sommerfeld_coefficient_mJ_per_K2_per_mol_of_atoms": 0.78, "density_g_per_cm3": 7.17, "volume_Å3_per_atom": 23.03, "magnetic_order": "none", "formation_energy_with_spin_orbit_eV_per_atom": -0.084, "band_gap_with_spin_orbit_eV": 0.0, "states_at_fermi_level_with_spin_orbit_per_eV_per_atom": 0.31, "dimensions_of_bonding": 3, "is_polar": false, "nearest_neighbours_Å": {"Cu–Se": 2.37, "Au–Se": 2.49}, "neighbours": {"Cu": "6 Se (2 at 2.37, 2 at 2.42 and 2 at 3.31 Å)", "Au": "4 Se (2 at 2.49 and 2 at 2.54 Å) [AuSe₄ square, angles 83 to 97°]", "Se1": "2 Cu at 2.37 Å and 2 Au at 2.54 Å", "Se2": "2 Cu at 2.42 and 3.31 Å, 1 Se at 2.44 Å and 1 Au at 2.49 Å"}, "shortest_distances_of_other_pairs_Å": {"Cu–Au": 3.84, "Cu–Cu": 3.99}, "lowest_mixture_of_other_formulas": [{"formula": "CuAuSe4", "space_group": "P2_1/m", "share_of_atoms": 0.6, "formation_energy_eV_per_atom": -0.117, "structure_is_from": "the Materials Project"}, {"formula": "AuSe", "space_group": "C2/m", "share_of_atoms": 0.2, "formation_energy_eV_per_atom": -0.132, "structure_is_from": "the Materials Project"}, {"formula": "CuSe", "space_group": "P-3m1", "share_of_atoms": 0.2, "formation_energy_eV_per_atom": -0.203, "structure_is_from": "our own calculations"}], "energy_above_that_mixture_meV_per_atom": 56}, "structure": {"cell": {"a": 6.56, "b": 8.647, "c": 8.121}, "sites": [["Cu", "4c", -0.0001, 0.25, 0.3901], ["Au", "4a", 0, 0, 0], ["Se", "4c", 0.3606, 0.25, 0.3792], ["Se", "8d", 0.1743, 0.6092, 0.3943]], "relaxed_in": "r²SCAN", "before_relaxation": {"source": "a calculated one from the Alexandria database", "space_group": "Pnma", "cell": {"a": 6.632, "b": 8.679, "c": 8.399}, "sites": [["Cu", "4c", 0.0018, 0.25, 0.3865], ["Au", "4a", 0, 0, 0], ["Se", "4c", 0.3623, 0.25, 0.3771], ["Se", "8d", 0.1697, 0.6078, 0.4019]]}}, "notes_on_the_results": {"notes": ["Through its 6 Se, Cu shares edges with 2 Cu and 2 Au, and corners with 2 Cu (Cu–Se–Cu 115°) and 4 Au. Through its 4 Se, Au shares edges with 2 Cu, and corners with 4 Cu and 2 Au (Au–Se–Au 116°).", "No lower state came from starting with parallel or opposed spins."]}, "run_times": {"relaxation_and_ground_state": ["The learned potential PET-MAD, first guess at the structure, which DFT may not use (20 atoms): 11 s on 4 vCPUs (Intel Xeon).", "r²SCAN single point, 4 runs (20 atoms): from 33 s to 55 s (both of those: 72 k-points, light settings) on 4 vCPUs (Intel Xeon), summing to 2.9 min.", "r²SCAN single point, 9 runs: from 14 s (20 atoms, 72 k-points, spin-polarised, light settings) to 67 s (40 atoms, 36 k-points, spin-polarised, light settings) on 16 vCPUs, summing to 4.3 min.", "r²SCAN relaxation (20 atoms, 96 k-points, 5 steps): 21 s on 16 vCPUs (Intel Xeon).", "r²SCAN single point with band energies (20 atoms, 120 k-points, bands at 116 k-points): 46 s on 16 vCPUs (AMD EPYC).", "r²SCAN single point with density of states (20 atoms, 54 k-points, 432-point k-mesh for the density of states): 27 s on 16 vCPUs (AMD EPYC).", "r²SCAN+SOC single point with density of states (20 atoms, 54 k-points, 432-point k-mesh for the density of states): 82 s on 16 vCPUs (AMD EPYC).", "Together these used 2.1 vCPU-hours."]}}